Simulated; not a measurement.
{"formula": "CsFe2AuBr8", "space_group": "C2/m", "property": "relaxed structure and formation energy", "method": {"name": "r²SCAN+U+rVV10 (U = 2.5 eV on Fe)", "program": "dft", "known_error": "On oxides and halides with a U in our tests, it missed measured formation enthalpies by 0.03 eV per atom and volumes by 2% on average. Its competing phases and elements may have used any of our builds. Put on one zero, their energies agreed within 0.13 meV per atom in nine of ten, but about one magnetic run in fifty ended in another state."}, "notes": ["The values with spin–orbit coupling rest on a further run, with no atom moved and the spins started along c. All the others leave it out.", "The hull is built from a list of measured and predicted phases of these elements, in the same method. Most of those were relaxed by a learned potential and then loosely by DFT, which in a few left the potential's cell as it was.", "The energies of the metals with a U, and of O₂, F₂ and Cl₂, each have a shift that is fitted to measured formation enthalpies.", "A label such as Br1 counts that element's sites, in the structure's order.", "The formation energy is relative to bcc Cs, Fe's fitted energy, fcc Au and solid Br₂.", "Our list of phases has no other structure of this formula, so none was compared.", "Its gap is called direct or indirect in the zone of the magnetic cell, which is twice as large as the crystal's primitive cell and folds its bands.", "In our tests on five chlorides and bromides, the gap in r²SCAN with a U was up to 1.5 eV too narrow.", "With spin–orbit coupling a gap in r²SCAN+U+rVV10 is usually too narrow, so it needn't be nearer the real one than the gap without.", "r²SCAN+U+rVV10 can choose the wrong magnetic order, or give one to a crystal that really has none."], "structure": {"cell": {"a": 10.229, "b": 8.647, "c": 9.82, "beta": 107.84}, "sites": [["Cs", "2a", 0, 0, 0], ["Fe", "4i", 0.4073, 0, 0.7154], ["Au", "2c", 0, 0, 0.5], ["Br", "4i", 0.2342, 0, 0.4809], ["Br", "4i", 0.3123, 0, 0.9028], ["Br", "8j", 0.0469, 0.2829, 0.727]], "relaxed_in": "r²SCAN+U+rVV10 (U = 2.5 eV on Fe)", "before_relaxation": {"source": "a calculated one from the Alexandria database", "space_group": "C2/m", "cell": {"a": 10.826, "b": 8.755, "c": 10.892, "beta": 107.89}, "sites": [["Cs", "2a", 0, 0, 0], ["Fe", "4i", 0.3896, 0, 0.7299], ["Au", "2c", 0, 0, 0.5], ["Br", "4i", 0.2305, 0, 0.5127], ["Br", "4i", 0.3018, 0, 0.9004], ["Br", "8j", 0.0174, 0.2821, 0.7382]]}}, "values": {"formation_energy_eV_per_atom": -0.757, "energy_above_hull_meV_per_atom": 103, "band_gap_eV": 1.36, "gap_is_direct": true, "least_direct_gap_eV": 1.36, "density_g_per_cm3": 4.34, "volume_Å3_per_atom": 34.45, "magnetic_order": "antiferromagnetic", "kind_of_order_is_decided_in_this_method": true, "net_moment_μB_per_formula_unit": 0.0, "formation_energy_with_spin_orbit_eV_per_atom": -0.748, "band_gap_with_spin_orbit_eV": 1.26, "dimensions_of_bonding": 3, "is_polar": false, "nearest_neighbours_Å": {"Fe–Br": 2.33, "Au–Br": 2.46, "Cs–Br": 3.6}, "neighbours": {"Cs": "6 Br (2 at 3.60 and 4 at 3.77 Å)", "Fe": "4 Br (1 at 2.33, 2 at 2.34 and 1 at 2.44 Å) [FeBr₄ tetrahedron, angles 107 to 113°]", "Au": "6 Br (2 at 2.46 and 4 at 3.24 Å, the nearest two 180° apart)", "Br1": "1 Fe at 2.44 Å and 1 Au at 2.46 Å (Fe–Br–Au 112°)", "Br2": "1 Fe at 2.33 Å and 1 Cs at 3.60 Å", "Br3": "1 Fe at 2.34 Å, 1 Au at 3.24 Å (Fe–Br–Au 128°) and 1 Cs at 3.77 Å"}, "lowest_mixture_of_other_formulas": [{"formula": "FeBr2", "space_group": "P-3m1", "share_of_atoms": 0.5, "formation_energy_eV_per_atom": -0.838, "structure_is_from": "the Materials Project"}, {"formula": "CsAuBr4", "space_group": "P2_1/c", "share_of_atoms": 0.5, "formation_energy_eV_per_atom": -0.882, "structure_is_by_analogy": true}], "energy_above_that_mixture_meV_per_atom": 103}, "notes_on_the_results": {"notes": ["DFT reaches this structure both by itself and after a learned potential has taken the relaxation's first steps. No distortion of lower symmetry was looked for, except any that an order of spins or orbitals brings, so the crystal may be unstable against one.", "Through its 4 Br, Fe shares corners with 3 Au. Through its 6 Br, Au shares corners with 6 Fe. That count leaves out Cs.", "Occupations of the d shells' natural orbitals, out of 1 for each spin, with U = 2.5 eV on Fe: Fe, majority 1.00 × 5 and minority 0.31, 0.26, 0.24, 0.14, 0.12."]}, "run_times": {"relaxation_and_ground_state": ["The learned potential PET-OMat, first guess at the structure, which DFT may not use (12 atoms): 10 s on 4 vCPUs (AMD EPYC).", "r²SCAN+U+rVV10 single point, 8 runs (12 atoms): from 15 s (30 k-points, spin-polarised, light settings) to 28 s (24 k-points, spin-polarised) on 4 vCPUs (Intel Xeon), summing to 2.7 min.", "r²SCAN+U+rVV10 single point, 22 runs (spin-polarised): from 5 s (12 atoms, 72 k-points, light settings) to 22 s (24 atoms, 36 k-points, light settings) on 16 vCPUs, summing to 4.2 min.", "r²SCAN+U+rVV10 relaxation, 4 runs (12 atoms, spin-polarised): from 6 s (30 k-points, 2 steps) to 41 s (24 k-points, 11 steps) on 16 vCPUs, summing to 69 s.", "r²SCAN+U+rVV10 single point with band energies, 4 runs (24 atoms, spin-polarised): from 9 s (8 k-points, bands at 13 k-points) to 2.9 min (60 k-points, bands at 61 k-points) on 16 vCPUs, summing to 5.0 min.", "r²SCAN+U+rVV10+SOC single point with band energies, 2 runs (24 atoms, 8 k-points): 25 s (bands at 13 k-points) and 60 s (with a search for the band edges over many further k-points) on 16 vCPUs.", "Together these used 3.3 vCPU-hours."]}}